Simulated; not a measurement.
{"formula": "LaTaN2S", "space_group": "P4mm", "property": "band gap", "method": {"name": "HSE06, without phonons or spin–orbit coupling, but for the values that name the coupling", "program": "dft", "known_error": "In our tests on 150 semiconductors to which it gave 1 to 4 eV, HSE06 missed the measured gap by 0.3 eV on average, and was up to about 1 eV too narrow in ionic ones."}, "notes": ["The change that spin–orbit coupling makes to the gap is from HSE06 made self-consistent with it."], "structure": {"cell": {"a": 3.935, "c": 5.813}, "sites": [["La", "1a", 0, 0, 0], ["Ta", "1b", 0.5, 0.5, 0.3457], ["N", "2c", 0.5, 0, 0.2474], ["S", "1b", 0.5, 0.5, 0.7517]], "relaxed_in": "r²SCAN", "starting_structure": "a calculated one from the Alexandria database"}, "values": {"band_gap_eV": 1.62, "gap_type": "direct", "valence_top_at": "M", "conduction_bottom_at": "M", "least_direct_gap_eV": 1.62, "band_gap_with_spin_orbit_eV": 1.6, "least_direct_gap_with_spin_orbit_eV": 1.6}, "ground_state": {"method": "r²SCAN", "program": "dft", "energy_above_hull_meV_per_atom": 124, "band_gap_eV": 1.08, "band_gap_with_spin_orbit_eV": 1.06, "magnetic_order": "none"}, "notes_on_the_results": {"notes": ["The valence bands are as high at A, to within 0.01 eV."]}, "run_times": {"this_property": ["HSE06 single point with band energies, 2 runs (5 atoms): 7 s (75 k-points, bands at 2 k-points) and 16 s (245 k-points, bands at 4 k-points) on 16 vCPUs (AMD EPYC).", "HSE06+SOC single point with band energies (5 atoms, 75 k-points, bands at 2 k-points): 38 s on 16 vCPUs (AMD EPYC).", "Together these used 16 vCPU-minutes."]}}